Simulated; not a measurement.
{"formula": "Hf3TiO8", "space_group": "I-42m", "property": "point defect", "of": {"defect": "Hf vacancy", "site": ["Hf", "2a", 0, 0, 0]}, "method": {"name": "r²SCAN supercell at one k-point, searched from several starting structures in PBEsol, corrected for its size, and set against HSE06's band edges", "program": "VASP 6.6.1, with our DFT code for the band edges and the permittivity, and pydefect 0.10.1 for the correction", "known_error": "This sort of defect wasn't checked systematically, but donors' levels deeper than 0.1 eV were 0.4 eV from measured ones on average, and anion vacancies' 0.6 eV; formation energies were 0.5 eV off for Schottky and Frenkel pairs, nearly all in halides, and a like calculation of neutral oxygen vacancies was 0.8 eV off."}, "notes": ["Only the nearest neighbours are listed, so longer bonds may be left out.", "The remaining notes are on the crystal's structure and ground state.", "In a wide-gap oxide of Ti, V, Nb, Ta, Mo or W, the gap in r²SCAN is typically 0 to 15% below the measured edge of absorption, by our tests."], "caution": "Some of these results are doubtful; see the notes after them.", "values": {"stable_charges": null, "transition_levels": null, "formation_energy_with_fermi_level_at_valence_band_top_eV": null, "formation_energy_with_fermi_level_in_mid_gap_eV": null}, "structure": {"cell": {"a": 5.012, "c": 10.408}, "sites": [["Hf", "2a", 0, 0, 0], ["Hf", "4d", 0, 0.5, 0.25], ["Ti", "2b", 0, 0, 0.5], ["O", "8i", 0.208, 0.208, 0.1572], ["O", "8i", 0.2238, 0.2238, 0.4084]], "relaxed_in": "r²SCAN", "starting_structure": "an ordered model of a disordered alloy, made by putting other elements into a structure from the Materials Project or the Crystallography Open Database and relaxing it with the learned potential PET-OMat"}, "ground_state": {"method": "r²SCAN", "program": "our DFT code", "energy_above_hull_meV_per_atom": 35, "magnetic_order": "none"}, "notes_on_the_results": {"notes": ["Charges from +4 to −4 were calculated, in a supercell of 60 atoms whose images lie 9.5 Å apart. There, at one mean-value k-point, away from Γ, VASP relaxed 58 defect structures with PBEsol, and then, with r²SCAN, the best at each charge that the defect held. A relaxation stops, often at its first step in the second functional, once it is predicted to gain under 4 meV more in the first or 8 meV in the second, and that gain is counted. One that runs out of steps may have up to 50 meV left. The size correction (after Kumagai and Oba) uses a static permittivity of 17 to 56 by axis. Of two sites it is on the one that is lowest at a charge of −4, by 0.94 eV in PBEsol. Its other charges were started only there, and on another site its levels may differ.", "The band edges are HSE06's, by our DFT code, 5.2 eV apart. Aligned by the mean electrostatic potential, HSE06's valence-band top lies 0.67 eV below r²SCAN's, and its conduction-band bottom 0.64 eV above r²SCAN's, whose gap is 3.84 eV with the supercell's settings. These values leave out spin–orbit coupling, which hardly changes the ground state's gap. Unless it is said below, a deep level stays put while those edges move, so its depth changes by that edge's shift.", "The defect's levels aren't settled, since at a charge of +4 and +2 the whole cell rearranged. Started from the same rearrangement, the perfect supercell gains nothing that matters in PBEsol, so the rearrangement is the defect's own, and reaches too far for this cell.", "The study goes on without counting those runs of the defect, so none of the numbers below is settled. As the Fermi level rises through the gap, the defect's charge goes from +3 to +1, then −4. (+3/+1) isn't settled: at a charge of +2, a state that holds its electron may be missing. Whatever that state's energy, the charges +3 and +1 cross 0.86 eV above the valence-band top and 4.30 eV below the conduction-band bottom. The charge of +1 may not be stable at all, since the state at a charge of +2 may lie lower. (+1/−4) lies 1.20 eV above the valence-band top and 3.96 eV below the conduction-band bottom. It takes more than one electron at once (negative U), and there the charge 0 lies 0.42 eV higher, −1 lies 0.60 eV higher, −2 lies 0.21 eV higher and −3 lies 0.30 eV higher with its hole self-trapped (and its self-interaction taken out).", "At a charge of −4, its 8 nearest O (at first 2.19 Å away) move about 0.25 Å outwards. At a charge of +1, with one unpaired electron and 78% of the atoms' spin on two O, one O atom nearby moves 2.7 Å, into the empty site, and then has 2 O at 1.31 to 1.46 Å. At a charge of +3, with one unpaired electron and 67% of the atoms' spin on two O, one O atom nearby moves 2.0 Å, into the empty site, and then has 2 O at 1.34 to 1.38 Å, and 5 atoms have between them formed 3 O–O bonds of 1.34 to 1.48 Å.", "Formation energy, not settled: 1.44 eV with the Fermi level in mid-gap (4.05 eV at the valence-band top and −8.88 eV at the conduction-band bottom), under the conditions of growth that favour the defect most, with a chemical potential, counted from the element at 0 K, of −9.21 eV for Hf, in equilibrium with O₂ gas at 1000 K and 1 bar and solid HfO₂ from the Materials Project. Under the conditions that favour it least, it costs 5.80 eV more. Where the energy is below zero, the defect would form until it had moved the Fermi level. These energies put the crystal 35 meV per atom above its competing phases of other formulas, so it is taken as level with them, which narrows the chemical potentials' range or fixes them.", "At a charge of +1 the defect can capture an electron from the conduction-band bottom, which frees 3.54 eV. Its luminescence isn't settled, since its levels aren't, so these numbers are only for information. The atoms then rearrange, by 20.6 amu^½ Å in mass-weighted distance, and give 1.24 eV to phonons, so the emission peaks at 2.30 eV. Of that relaxation, 0.37 eV is the correction for the cell's size, mostly for the ions' polarisation beyond it. The motion and its forces are only those within the cell. An atom moves by 1.5 Å or more, so that distance is too long if a like site lies nearer. By the forces that set off that motion, the phonons' mean energy is 82 meV, and so the Huang–Rhys factor is 15. That makes the band 0.75 eV wide at half its height in the cold, and 0.78 eV at 300 K. The two states' parabolas cross 1.1 eV up, which is the classical barrier to capture without light. Any error in HSE06's gap passes into these energies. This capture is at the level (+1/0), 1.62 eV above the valence-band top and 3.54 eV below the conduction-band bottom. That isn't among the levels above, since the state at a charge of 0 misses being stable by 0.42 eV where it comes nearest. In that state, one O atom nearby moves 1.2 Å, and then has 1 O at 1.47 Å, while one other O atom moves 1.1 Å, and 4 atoms have between them formed 2 O–O bonds of 1.47 Å.", "At a charge of +4 and +2 at least one starting structure didn't settle, or rearranged the whole cell, and is left out. At a charge of −2 or above, the vacancy's holes can bond the anions around it in many ways. So further starting structures brought those anions together, or moved one towards the empty site. The most promising new structures, if any, were also relaxed in r²SCAN, and count where it finds them clearly lower. A still lower one isn't ruled out.", "These further numbers aren't settled. States at a charge of +4 and +2 aren't counted, since the whole cell rearranged. If they are counted, then by r²SCAN's own states, at +4, +3, +2, +1, 0, −1, −2, −3 and −4, without the trapped one, the metastable (+3/+2) lies 0.77 eV above the valence-band top, (+4/−4) lies 1.23 eV above the valence-band top and the uncounted state at a charge of +2 misses being stable by 0.43 eV."]}, "run_times": {"this_property": ["Our DFT code, HSE06 single point with band energies (12 atoms, 75 k-points, bands at 5 k-points): 58 s on 16 vCPUs (AMD EPYC).", "Our DFT code, r²SCAN single point with band energies (12 atoms, 147 k-points, bands at 4 k-points): 11 s on 4 vCPUs (AMD EPYC).", "Our DFT code, r²SCAN DFPT Γ-point phonons, permittivity and Born charges with their ground state (12 atoms, 75 k-points, further k-points of its own for the field's response): 20 s on 16 vCPUs (AMD EPYC).", "Our DFT code, r²SCAN DFPT Γ-point phonons with their ground state (12 atoms, 288 k-points): 49 s on 16 vCPUs (AMD EPYC).", "pydefect, finite-size charge corrections, 66 runs: 2 to 3 s each on 4 vCPUs, summing to 2.5 min.", "Its runs, timed or not, include those on the perfect crystal, and any on an element, but not those behind its hull of competing phases."]}}